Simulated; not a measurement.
{"formula": "CsCdGaF6", "space_group": "Imma", "property": "relaxed structure and formation energy", "method": {"name": "r²SCAN", "program": "dft", "known_error": "On oxides and halides in our tests, it missed measured formation enthalpies by 0.07 eV per atom and volumes by 1% on average. Its competing phases and elements may have used any of our builds. Put on one zero, their energies agreed within 0.13 meV per atom in nine of ten, but about one magnetic run in fifty ended in another state."}, "notes": ["A learned potential took the relaxation's first steps, and DFT finished it. No distortion of lower symmetry was looked for, except any that an order of spins or orbitals brings, so the crystal may be unstable against one.", "The hull is built from a list of measured and predicted phases of these elements, in the same method. Most of those were relaxed by a learned potential and then loosely by DFT, which in a few left the potential's cell as it was.", "A label such as F1 counts that element's sites, in the structure's order.", "The formation energy is relative to bcc Cs, hcp Cd, α-Ga and F₂ molecules.", "Our list of phases has no other structure of this formula, so none was compared.", "The gap of a halide in r²SCAN is typically 25 to 35% too narrow, by our tests."], "values": {"formation_energy_eV_per_atom": -2.855, "energy_above_hull_meV_per_atom": 0, "cohesive_energy_eV_per_atom": 3.95, "band_gap_eV": 4.85, "gap_is_direct": true, "least_direct_gap_eV": 4.85, "density_g_per_cm3": 4.72, "volume_Å3_per_atom": 16.75, "magnetic_order": "none", "dimensions_of_bonding": 3, "is_polar": false, "nearest_neighbours_Å": {"Ga–F": 1.88, "Cd–F": 2.18, "Cs–F": 3.07}, "neighbours": {"Cs": "10 F at 3.07 to 3.48 Å [2 more F at 3.79 Å]", "Cd": "6 F (2 at 2.18 and 4 at 2.26 Å) [CdF₆ octahedron, angles 77 to 103°]", "Ga": "6 F (4 at 1.88 and 2 at 1.91 Å) [GaF₆ octahedron]", "F1": "2 Ga at 1.91 Å (166° apart)", "F2": "2 Cd at 2.18 Å (123° apart) and 1 Cs at 3.07 Å", "F3": "1 Ga at 1.88 Å, 1 Cd at 2.26 Å (Ga–F–Cd 129°) and 2 Cs at 3.22 and 3.39 Å"}, "shortest_distances_of_other_pairs_Å": {"Cd–Ga": 3.74, "Ga–Ga": 3.79, "Cd–Cd": 3.83}, "lowest_mixture_of_other_formulas": [{"formula": "CsGaF4", "space_group": "Pmmn", "share_of_atoms": 0.667, "formation_energy_eV_per_atom": -3.028, "structure_is_by_analogy": true}, {"formula": "CdF2", "space_group": "Fm-3m", "share_of_atoms": 0.333, "formation_energy_eV_per_atom": -2.495, "structure_is_from": "the Materials Project"}], "energy_above_that_mixture_meV_per_atom": -4}, "structure": {"cell": {"a": 7.57, "b": 7.656, "c": 10.406}, "sites": [["Cs", "4e", 0, 0.25, 0.606], ["Cd", "4a", 0, 0, 0], ["Ga", "4c", 0.25, 0.25, 0.25], ["F", "4e", 0, 0.25, 0.2719], ["F", "4e", 0, 0.25, 0.9005], ["F", "16j", 0.2336, 0.0769, 0.1231]], "relaxed_in": "r²SCAN", "before_relaxation": {"source": "a calculated one from the Alexandria database", "space_group": "Imma", "cell": {"a": 7.7, "b": 7.778, "c": 10.643}, "sites": [["Cs", "4e", 0, 0.25, 0.6098], ["Cd", "4a", 0, 0, 0], ["Ga", "4c", 0.25, 0.25, 0.25], ["F", "4e", 0, 0.25, 0.2754], ["F", "4e", 0, 0.25, 0.9009], ["F", "16j", 0.232, 0.0764, 0.1243]]}}, "notes_on_the_results": {"notes": ["Through its 6 F, Cd shares corners with 2 Cd (Cd–F–Cd 123°) and 4 Ga. Through its 6 F, Ga shares corners with 4 Cd and 2 Ga (Ga–F–Ga 166°). That count leaves out Cs.", "The relaxed crystal is itself among the listed phases, one built by analogy with a form of CsMgGaF₆.", "No moments survive from a start with parallel spins.", "The band gap is direct, at Γ."]}, "run_times": {"relaxation_and_ground_state": ["The learned potential PET-MAD, first guess at the structure, which DFT may not use (18 atoms): 14 s on 4 vCPUs (Intel Xeon).", "r²SCAN single point, 2 runs (18 atoms): 12 s (3×3×3 k-mesh, spin-polarised) and 22 s (5×5×5 k-mesh) on 4 vCPUs (AMD EPYC).", "r²SCAN relaxation (18 atoms, 3×3×3 k-mesh, 5 steps): 13 s on 4 vCPUs (AMD EPYC).", "r²SCAN single point with band energies (18 atoms, 3×3×3 k-mesh, bands at 54 k-points): 8 s on 16 vCPUs (AMD EPYC).", "r²SCAN single point with band energies (18 atoms, 3×3×3 k-mesh, bands at 4 k-points): 9 s on 4 vCPUs (AMD EPYC).", "Together these used 6.8 vCPU-minutes."]}}